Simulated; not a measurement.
{"formula": "TiB", "space_group": "Pnma", "property": "relaxed structure and ground state", "method": {"name": "LAK", "program": "VASP 6.6.1", "in_general": "The crystal is relaxed with density functional theory in VASP, a plane-wave PAW code, using LAK, a meta-GGA functional, with spin. DFT starts from a learned potential's guess (PET-MAD or PET-OMat) where that lies near the starting structure, and from the starting structure too where the guess goes far. A few collinear magnetic orders are tried wherever a moment survives, and the relaxation keeps the starting symmetry unless such an order lowers it. All this is at 0 K, for perfectly ordered crystals, without zero-point energy, spin–orbit coupling, a Hubbard U or long-range dispersion forces. VASP gives the energies, forces and stresses, and our own optimiser moves the atoms and the cell, with the stress corrected for the finite cutoff."}, "structure": {"cell": {"a": 6.145, "b": 3.063, "c": 4.585}, "sites": [["Ti", "4c", 0.1777, 0.25, 0.1226], ["B", "4c", 0.0298, 0.25, 0.599]], "relaxed_in": "LAK", "starting_structure": "a measured one from the Crystallography Open Database", "before_relaxation": {"space_group": "Pnma", "cell": {"a": 6.12, "b": 3.06, "c": 4.56}, "sites": [["Ti", "4c", 0.177, 0.25, 0.123], ["B", "4c", 0.029, 0.25, 0.603]]}}, "values": {"volume_Å3_per_atom": 10.79, "density_g_per_cm3": 4.52, "formation_energy_eV_per_atom": -0.874, "band_gap_eV": 0.0, "magnetic_order": "none"}, "measured": ["Measured at an unlisted temperature: a = 6.120 Å, b = 3.060 Å and c = 4.560 Å (Wyckoff, Crystal Structures, volume 1, 1963; COD 9008946). The relaxed volume is 1.1% larger. In the measured cell, the relaxed fractional coordinates put every atom within 0.02 Å of its measured place."], "notes_on_the_results": {"notes": ["Relaxed TiB: space group Pnma, 8 atoms in the primitive cell, 10.79 Å³ per atom, 4.52 g/cm³", "Neighbours: Ti has 7 B at 2.36 to 2.57 Å and 10 Ti at 2.89 to 3.29 Å. B has 2 B at 1.82 Å (115° apart) and 7 Ti at 2.36 to 2.57 Å.", "Formation energy: −0.874 eV per atom, from ω-Ti (space group P6/mmm, ferrimagnetic in LAK, unlike the real metal; LAK puts this form 16 meV per atom lower than hcp Ti) and α-rhombohedral B (space group R-3m).", "Magnetism: no moments. No lower state came from starting with parallel spins.", "Band gap (LAK): none, so it is a metal. The density of states at the Fermi level, averaged over about 0.1 eV, is 0.44 per eV per atom."]}, "run_times": {"this_calculation": ["VASP, LAK single point, 4 runs (8 atoms): from 49 s (48 k-points, spin-polarised, light settings) to 1.9 min (280 k-points, spin-polarised, light settings) on 4 vCPUs (AMD EPYC), summing to 5.4 min.", "The learned potential PET-OMat, finite-difference Hessian to precondition DFT's relaxation (8 atoms): 9 s on 4 vCPUs (Intel Xeon).", "VASP, LAK relaxation (8 atoms, 240 k-points, 3 steps): 63 s on 16 vCPUs (AMD EPYC).", "VASP, LAK single point with band energies (8 atoms, 500 k-points, bands at 212 k-points): 4.2 min on 16 vCPUs (AMD EPYC).", "Together these used 1.8 vCPU-hours."]}}